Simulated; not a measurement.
{"formula": "CuZn", "space_group": "Pm-3m", "property": "the thermal expansion, the Grüneisen parameter, and the volume and bulk modulus when warm", "method": {"name": "quasi-harmonic phonons, starting from the crystal as relaxed in r²SCAN", "program": "The DFT code; the learned potential PET-OMAD; the learned potential PET-MAD; the learned potential PET-OMat", "settings": {"functional": "r2SCAN", "axes": false}, "run_in": "r²SCAN", "by_quantity": ["bulk modulus: r²SCAN, Reuss's bound at 300 K", "Grüneisen parameter, linear thermal expansion: r²SCAN, quasi-harmonic to first order, at 300 K", "heat capacity: r²SCAN, quasi-harmonic to first order, at constant pressure, with the electrons' part, if any, at 300 K"], "in_general": "Phonons at a few wavevectors are calculated with the crystal pulled and pushed, after relaxing it in the chosen functional. Grüneisen's relation gives the expansion, at the volume of 0 K. Further anharmonicity and magnetic disorder are left out. For 50 simple crystals at 300 K, PBEsol and r²SCAN were typically 5–10% off measurement, and one time in ten a quarter off (Adachi, 2009; Corruccini and Gniewek, 1961; others). The DFT code gives the forces and stresses. Our own scripts take the compliance and the phonons by finite differences, and sum over the modes. Learned potentials, on structures that they relaxed, usually guide the choice of wavevectors and swelling.", "caveats": ["Learned potentials only chose its wavevectors and screened its stability.", "Here the full approximation takes each frequency as a straight line in the strain. In our test on seven cubic crystals, a fifth to a third of its rise over the first-order value came from that simplification.", "This first-order formula was chosen here over the full quasi-harmonic one because it matched measured expansions better, and this crystal may have been among those compared."]}, "caution": "Some of these results are doubtful; see the notes after them.", "structure": {"cell": {"a": 2.919}, "sites": [["Cu", "1a", 0, 0, 0], ["Zn", "1b", 0.5, 0.5, 0.5]], "relaxed_in": "r²SCAN", "starting_structure": "a measured one from the Crystallography Open Database"}, "values": {"mean_linear_thermal_expansion_at_300_K_by_r²SCAN_in_10⁻⁶/K": 18.7, "mean_linear_thermal_expansion_from_300_to_1000_K_by_r²SCAN_in_10⁻⁶/K": null, "mean_Grüneisen_parameter_at_300_K_by_r²SCAN": 2.31, "thermal_pressure_coefficient_at_300_K_by_r²SCAN_in_MPa/K": 7.35, "Reuss_bulk_modulus_at_300_K_by_r²SCAN_in_GPa": "124.4 (and 134.6 at 0 K without vibrations)", "heat_capacity_at_constant_pressure_at_300_K_by_r²SCAN_in_J/(K·mol_of_atoms)": 24.9, "volume_at_300_K_with_vibrations_by_r²SCAN_in_Å³_per_atom": "12.66 (and 12.43 without them)", "mean_linear_thermal_expansion_at_300_K_in_the_full_quasi-harmonic_approximation_by_r²SCAN_in_10⁻⁶/K": 21.3, "share_of_the_positive_part_of_the_expansion_at_300_K_that_modes_with_a_negative_Grüneisen_parameter_cancel_by_r²SCAN_in_%": 0}, "notes_on_the_results": {"notes": ["Thermal expansion, quasi-harmonic to first order, in the DFT code with r²SCAN. The phonons are frozen waves at 4 special wavevectors, in supercells of up to 16 atoms, with the crystal pulled and pushed by up to 0.8%. As a check, a set that samples the zone more coarsely (4 special wavevectors, in supercells of up to 12 atoms) gives a mean coefficient of 18.7 × 10⁻⁶/K and a mean Grüneisen parameter of 2.31. Both sets were chosen by the learned potential PET-MAD, which gives 24.1 × 10⁻⁶/K for the mean coefficient, on a structure that the potential relaxed and DFT didn't.", "At 300 K the mean linear coefficient is 18.7 × 10⁻⁶/K. The mean coefficient is 13.7 at 100 K, 17.7 at 200 K, 19.0 at 400 K, 19.2 at 500 K and 19.4 at 700 K. By 1000 K its mean length has changed by over 1.7%, beyond which this first-order theory isn't trusted. At face value, and if the crystal stays solid, it gives 19.5 at 1000 K, 19.6 at 1300 K and an average of 19.3 from 300 to 1000 K, which isn't counted as a result. The modes and the stiffness are kept as at 0 K, so a real crystal's coefficient usually rises further when hot.", "At 300 K the coefficient is the mean Grüneisen parameter, 2.31, times the heat capacity, 3.18 J/(K cm³), over three times the bulk modulus, 131.3 GPa by Reuss's bound, all at the volume that zero-point motion gives at 0 K. The first two multiply to the thermal pressure coefficient, by which the pressure rises at fixed volume: 7.35 MPa/K. The full quasi-harmonic approximation, which lets the crystal soften as it swells, gives 21.3 × 10⁻⁶/K, which is no surer. Here the full approximation takes each frequency as a straight line in the strain. In our test on seven cubic crystals, a fifth to a third of its rise over the first-order value came from that simplification.", "The lowest third of the modes, at 82 cm⁻¹ on average and with 57% of their kinetic energy on Cu, have a Grüneisen parameter of 2.60, and add 7.2 × 10⁻⁶/K to the mean coefficient. For the middle third (153 cm⁻¹, 51% on Cu) those are 2.12 and 5.7, and for the highest (206 cm⁻¹, 58% on Zn) 2.24 and 5.8. In the coarser set of wavevectors the parameters differ from these by up to 0.08, and the frequencies by up to 1%. No mode at these wavevectors has a negative Grüneisen parameter.", "Zero-point motion changes the static crystal's volume by +0.59%, and warming to 300 K by a further +1.24%, which makes 12.66 Å³ per atom. That takes the bulk modulus from the static crystal's 134.6 GPa to 124.4. The heat capacity at 300 K is 24.0 J/(K·mol of atoms) at constant volume, and 24.9 at constant pressure. Of each, 0.2 is the electrons'.", "The calculated modes' frequencies follow, in cm⁻¹ at the volume of 0 K, with each one's Grüneisen parameter under an even pressure in brackets. At q = (1/8, 1/8, 1/8), which stands for 12.5% of the zone: 2 × 47 (2.06), 124 (2.09), 181 (2.11), 2 × 206 (2.19). At q = (3/8, 1/8, 1/8), which stands for 37.5% of the zone: 86 (2.03), 118 (2.20), 133 (2.10), 175 (2.18), 182 (2.21), 209 (2.18). At q = (3/8, 3/8, 1/8), which stands for 37.5% of the zone: 46 (3.86), 83 (2.39), 142 (2.02), 165 (2.11), 215 (2.25), 222 (2.26). At q = (3/8, 3/8, 3/8), which stands for 12.5% of the zone: 95 (2.58), 2 × 117 (2.78), 2 × 185 (2.33), 204 (2.29). Here q is in the reciprocal axes of the conventional cell.", "In DFT the crystal is stable at the wavevectors that were calculated, near the volume that zero-point motion gives it. The electrons are smeared by 0.25 eV, which can hide an instability that comes from states near the Fermi level. The crystal is stable throughout the zone in the learned potential PET-MAD, on a structure that the potential relaxed and DFT didn't. But in the learned potentials PET-OMAD and PET-OMat, which relax the structure in place of DFT, the crystal has imaginary modes of 25i and 17i cm⁻¹ at rest or under a slight strain. None of the distortions that DFT tried, frozen in with nothing relaxed, lowers its energy noticeably. If it has a very soft mode after all, DFT's wavevectors miss what that adds. Left out are defects, melting and other changes of phase, and any anharmonicity beyond the modes' shift with strain. In our test the first-order coefficient in plain r²SCAN was 15% too low for Ti, and 11% for Cu."], "on_the_method": {"caveats": ["The crystal is stable throughout the zone in the learned potential PET-MAD, on a structure that the potential relaxed and DFT didn't. But in the learned potentials PET-OMAD and PET-OMat, which relax the structure in place of DFT, the crystal has imaginary modes of 25i and 17i cm⁻¹ at rest or under a slight strain.", "None of the distortions that DFT tried, frozen in with nothing relaxed, lowers its energy noticeably. If it has a very soft mode after all, DFT's wavevectors miss what that adds. Left out are defects, melting and other changes of phase, and any anharmonicity beyond the modes' shift with strain. In our test the first-order coefficient in plain r²SCAN was 15% too low for Ti, and 11% for Cu."]}}, "run_times": {"this_calculation": ["The learned potential PET-OMAD, relaxation, and quasi-harmonic phonons in supercells (2-atom unit cell): 31 s on 4 vCPUs (Intel Xeon).", "The learned potential PET-MAD, relaxation, and quasi-harmonic phonons in supercells (2-atom unit cell): 48 s on 4 vCPUs (Intel Xeon).", "The learned potential PET-OMat, relaxation, and quasi-harmonic phonons in supercells (2-atom unit cell): 31 s on 4 vCPUs (Intel Xeon).", "The learned potential PET-MAD, search for soft phonons and shears in small supercells, with nothing relaxed (2-atom unit cell, 13 irreducible q-points): 26 s on 4 vCPUs (Intel Xeon).", "The learned potential PET-OMat, search for soft phonons and shears in small supercells, with nothing relaxed (2-atom unit cell, 13 irreducible q-points): 23 s on 4 vCPUs (Intel Xeon).", "r²SCAN single point, 17 runs: from 3 s (2 atoms, 8,192 k-points) to 2.0 min (12 atoms, 180 k-points) on 4 vCPUs, summing to 5.9 min.", "r²SCAN single point, 17 runs: from 15 s (12 atoms, 192 k-points) to 50 s (16 atoms, 128 k-points) on 16 vCPUs, summing to 7.9 min.", "Together these used 2.7 vCPU-hours."]}}